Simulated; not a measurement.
{"formula": "Zr2PtZn", "space_group": "P4/mmm", "property": "Bader charges", "method": {"name": "r²SCAN, with Bader's analysis of the density", "program": "our DFT code", "known_error": "In our tests on over 100 crystals, our DFT code's and VASP's mean charges of an element differed by 0.01 e in the median, and by about 0.3 e at most, in perchlorates, where our DFT code's match a calculation with all the electrons."}, "notes": ["A Bader charge is not an oxidation state: in a salt it's usually smaller, and in an alloy it also counts how the atoms share the space.", "Our own script averages the atoms' charges, and gives any maximum of the density on a bond between two like atoms of a non-metal or metalloid to those atoms.", "Electrons between the atoms, as in an electride, count as an atom's unless the density has a maximum there.", "The values leave out spin–orbit coupling."], "values": {"mean_charges_e": {"Zr": 1.41, "Pt": -1.86, "Zn": -0.95}, "mean_basin_volumes_Å3": {"Zr": 15.0, "Pt": 24.7, "Zn": 19.1}}, "structure": {"cell": {"a": 3.409, "c": 6.352}, "sites": [["Zr", "2g", 0, 0, 0.2492], ["Pt", "1c", 0.5, 0.5, 0], ["Zn", "1d", 0.5, 0.5, 0.5]], "relaxed_in": "r²SCAN", "starting_structure": "a calculated one from the Alexandria database"}, "ground_state": {"method": "r²SCAN", "program": "our DFT code", "energy_above_hull_meV_per_atom": 111, "magnetic_order": "none"}, "run_times": {"this_property": ["Our DFT code, r²SCAN single point with Bader charges (4 atoms, 2,744 k-points): 32 s on 4 vCPUs (Intel Xeon)."]}}